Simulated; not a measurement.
{"formula": "GaS", "space_group": "P-6m2", "property": "infrared spectrum", "method": {"name": "r²SCAN+rVV10, from the harmonic vibrations at Γ and the Born charges, with the response to a field in r²SCAN", "program": "dft", "known_error": "In our tests of r²SCAN on 200 measured infrared and Raman lines of 41 crystals, half of the frequencies were within 1.6% and nine in ten within 7%, soft ones worst, but no intensity was compared with a measurement."}, "notes": ["By symmetry, the optical modes are 4A1′ + 4E″, seen in Raman spectra alone; 3A2″, seen in infrared spectra alone; and 3E′, seen in both Raman and infrared spectra.", "Only a few kinds of bond are examined in naming a mode's motion, so it may also stretch others.", "The lines are at their harmonic, transverse frequencies. Stability away from Γ wasn't calculated. Intensities are areas, averaged over directions and for a mole of the formula as it's written. A relative one has the largest as 100, and is null where symmetry forbids the line. Brackets give the direction of the field that is absorbed. Only the main shares of the kinetic energy are given.", "The remaining notes are on the crystal's structure and ground state.", "The gap in r²SCAN+rVV10 is typically 20 to 30% too narrow, by our tests."], "values": {"infrared_active_lines": 6, "strongest_line_cm-1": 295, "its_intensity_km_per_mol": 427, "total_intensity_km_per_mol": 496, "highest_polar_longitudinal_frequency_cm-1": 359, "lines": [{"frequency_cm-1": 23, "symmetry": "E′ (⊥ c)", "relative_intensity": 0, "raman_active": true, "kinetic_energy": "Ga 69%, S 31%"}, {"frequency_cm-1": 42, "symmetry": "A2″ (∥ c)", "relative_intensity": 0, "raman_active": false, "kinetic_energy": "Ga 70%, S 30%"}, {"frequency_cm-1": 72, "symmetry": "E″", "relative_intensity": null, "raman_active": true, "kinetic_energy": "Ga 71%, S 29%"}, {"frequency_cm-1": 75, "symmetry": "E″", "relative_intensity": null, "raman_active": true, "kinetic_energy": "Ga 72%, S 28%"}, {"frequency_cm-1": 182, "symmetry": "A1′", "relative_intensity": null, "raman_active": true, "kinetic_energy": "S 54%, Ga 46%"}, {"frequency_cm-1": 189, "symmetry": "A1′", "relative_intensity": null, "raman_active": true, "kinetic_energy": "S 52%, Ga 48%"}, {"frequency_cm-1": 291, "symmetry": "E″", "relative_intensity": null, "raman_active": true, "kinetic_energy": "S 71%, Ga 29%", "motion": "stretches Ga–S"}, {"frequency_cm-1": 293, "symmetry": "E″", "relative_intensity": null, "raman_active": true, "kinetic_energy": "S 72%, Ga 28%", "motion": "stretches Ga–S"}, {"frequency_cm-1": 295, "symmetry": "E′ (⊥ c)", "relative_intensity": 100, "raman_active": true, "kinetic_energy": "S 69%, Ga 31%", "motion": "stretches Ga–S"}, {"frequency_cm-1": 298, "symmetry": "E′ (⊥ c)", "relative_intensity": 6, "raman_active": true, "kinetic_energy": "S 69%, Ga 31%", "motion": "stretches Ga–S"}, {"frequency_cm-1": 322, "symmetry": "A2″ (∥ c)", "relative_intensity": 10, "raman_active": false, "kinetic_energy": "S 69%, Ga 31%"}, {"frequency_cm-1": 341, "symmetry": "A2″ (∥ c)", "relative_intensity": 0, "raman_active": false, "kinetic_energy": "S 70%, Ga 30%"}, {"frequency_cm-1": 364, "symmetry": "A1′", "relative_intensity": null, "raman_active": true, "kinetic_energy": "Ga 54%, S 46%"}, {"frequency_cm-1": 366, "symmetry": "A1′", "relative_intensity": null, "raman_active": true, "kinetic_energy": "Ga 52%, S 48%"}]}, "structure": {"cell": {"a": 3.58, "c": 15.522}, "sites": [["Ga", "2g", 0, 0, 0.0785], ["Ga", "2h", "1/3", "2/3", 0.4215], ["S", "2g", 0, 0, 0.3525], ["S", "2i", "2/3", "1/3", 0.1475]], "relaxed_in": "r²SCAN+rVV10", "starting_structure": "a calculated one from the Alexandria database"}, "ground_state": {"method": "r²SCAN+rVV10", "program": "dft", "energy_above_hull_meV_per_atom": 0, "magnetic_order": "none"}, "notes_on_the_results": {"notes": ["The Born charges, as means over directions and each element's atoms, are 1.83 for Ga and −1.83 for S. A line's dipole needn't follow from the mean Born charges, since their principal values run from 0.98 to 2.27 for Ga and from −2.27 to −0.97 for S."]}, "run_times": {"this_property": ["r²SCAN+rVV10 finite-difference Γ-point phonons with their ground state (8 atoms, 128 k-points): 19 s on 16 vCPUs (AMD EPYC).", "r²SCAN DFPT permittivity and Born charges with their ground state (8 atoms, 128 k-points, further k-points of its own for the field's response): 19 s on 16 vCPUs (AMD EPYC).", "Together these used 10 vCPU-minutes."]}}